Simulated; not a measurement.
{"formula": "Ba2BiTaO6", "space_group": "C2/m", "property": "pair of antisites", "of": {"defect": "Bi and Ta on each other's sites", "charge": 0}, "method": {"name": "r²SCAN supercell, relaxed in a fixed cell", "program": "dft", "known_error": "It wasn't checked against measurement; in our tests larger cells changed it by up to 0.52 eV, and may change it by more where the two atoms aren't neighbours or leave their sites."}, "notes": ["Two nearby atoms of unlike elements, from among Ba, Bi and Ta, were exchanged in a supercell of 60 atoms that repeats every 10.5 Å, and all atoms were relaxed in the fixed cell.", "Only the neutral defect was calculated, though in a crystal with a gap a charged one may cost less.", "The values leave out spin–orbit coupling.", "The remaining notes are on the crystal's structure and ground state.", "With spin–orbit coupling a gap in r²SCAN is usually too narrow, so it needn't be nearer the real one than the gap without."], "structure": {"cell": {"a": 10.462, "b": 6.046, "c": 6.11, "beta": 125.29}, "sites": [["Ba", "4i", 0.2488, 0, 0.7442], ["Bi", "2a", 0, 0, 0], ["Ta", "2d", 0, 0.5, 0.5], ["O", "4i", 0.2712, 0, 0.2073], ["O", "8j", 0.0347, 0.2678, 0.3073]], "relaxed_in": "r²SCAN", "starting_structure": "a calculated one from the Materials Project"}, "values": {"energy_to_exchange_two_nearby_atoms_eV": 0.82}, "ground_state": {"method": "r²SCAN", "program": "dft", "energy_above_hull_meV_per_atom": 10, "magnetic_order": "none"}, "notes_on_the_results": {"notes": ["The cheapest pair is Bi–Ta (4.27 Å), whose exchange takes 0.82 eV.", "The mean distance to the atoms that were nearest to each site goes from 2.34 to 2.02 Å with Ta on Bi's site (6 O, which end at 1.90 to 2.08 Å) and from 2.00 to 2.30 Å with Bi on Ta's site (6 O, which end at 2.15 to 2.57 Å). The distances that shorten by 0.4 Å or more, to under 3.6 Å, are 1 O–Ta from 2.35 to 1.90 Å, 9 O–O from 3.31 to 2.84 Å and 2 O–O from 3.39 to 2.91 Å.", "The crystal's gap in r²SCAN is 2.84 eV, and the swap leaves no level deep in it, and no free electrons or holes.", "One Ba lies 7.1 Å away, about as far as the supercell reaches, yet its bond to one O, which is 4.7 Å from the defect, goes from 3.06 to 3.29 Å. So the distortion may be that of the defect and its copies together, and a lone one's may differ. A learned potential (PET-OMat) gave DFT its first guesses, and found no other low minimum by pushing the atoms around this pair, leaving aside any in which it goes back. Also relaxed: Bi–Ta (4.30 Å), 0.03 eV higher; Ba–Bi (3.71 Å), 0.63 eV higher; Ba–Bi (3.73 Å), 0.91 eV higher. Further pairs were relaxed only with that potential, which puts Ba–Ta (3.70 Å) and Ba–Ta (3.77 Å) higher, though it can misrank them.", "The remaining notes are on the crystal's structure and ground state.", "Without spin–orbit coupling, a wide gap in r²SCAN of an oxide of Bi is typically within about 10% of the measured edge of absorption."]}, "run_times": {"this_property": ["The learned potential PET-OMat, relaxations of a supercell with an antisite pair (60 atoms, 6 defect positions): 59 s on 16 vCPUs (AMD EPYC).", "r²SCAN relaxation in a fixed cell, 5 runs (60 atoms, 6 k-points): from 22 s (7 steps) to 43 s (9 steps) on 16 vCPUs (AMD EPYC), summing to 2.5 min.", "r²SCAN single point, 11 runs (60 atoms): from 24 s (6 k-points, spin-polarised) to 37 s (3×3×3 k-mesh) on 16 vCPUs, summing to 5.2 min.", "r²SCAN single point, 2 runs (10 atoms): 8 s (36 k-points) and 14 s (162 k-points) on 4 vCPUs (AMD EPYC).", "Together these used 2.3 vCPU-hours.", "Its runs, timed or not, include those on the perfect crystal."]}}